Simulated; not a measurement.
{"formula": "NiCu", "space_group": "Pmma", "property": "Bader charges", "method": {"name": "r²SCAN, with Bader's analysis of the density", "program": "our DFT code", "known_error": "In our tests on over 100 crystals, our DFT code's and VASP's mean charges of an element differed by 0.01 e in the median, and by about 0.3 e at most, in perchlorates, where our DFT code's match a calculation with all the electrons."}, "notes": ["A Bader charge is not an oxidation state: in a salt it's usually smaller, and in an alloy it also counts how the atoms share the space.", "Our own script averages the atoms' charges, and gives any maximum of the density on a bond between two like atoms of a non-metal or metalloid to those atoms.", "Electrons between the atoms, as in an electride, count as an atom's unless the density has a maximum there."], "caution": "The crystal's structure or ground state is in some doubt; see the notes after the results.", "structure": {"cell": {"a": 4.08, "b": 2.485, "c": 4.315}, "sites": [["Ni", "2e", 0.25, 0, 0.1591], ["Cu", "2f", 0.25, 0.5, 0.6632]], "relaxed_in": "r²SCAN", "starting_structure": "a calculated one from the Open Quantum Materials Database"}, "values": {"mean_charges_e": {"Ni": -0.03, "Cu": 0.03}, "mean_basin_volumes_Å3": {"Ni": 11.0, "Cu": 10.8}}, "ground_state": {"method": "r²SCAN", "program": "our DFT code", "energy_above_hull_meV_per_atom": 83, "magnetic_order": "antiferromagnetic", "kind_of_order_is_decided_in_this_method": false}, "notes_on_the_results": {"notes": ["The remaining notes are on the crystal's structure and ground state.", "Another structure of this formula, one from the Materials Project in space group R-3m, lies 44 meV per atom below the crystal.", "The magnetic order is undecided, since the lowest states are too close to rank with confidence. DFT often gives a metal weak moments that the real one lacks, so this one's may not be real."]}, "run_times": {"this_property": ["Our DFT code, r²SCAN single point with Bader charges (8 atoms, 2,400 k-points, spin-polarised): 44 s on 16 vCPUs (AMD EPYC)."]}}